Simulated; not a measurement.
{"title": "HF breaking the Si–O back bond of (*O)₂(*S)SiF, on α-cristobalite SiO₂(101) with 4.9 single silanols per nm²", "sort": "cleavage of a back bond", "process": "chemical etching, by neutral molecules or atoms in a vacuum, with no ions, light or solvent", "equation": "(*O)₂(*S)SiF + HF(g) → (*O)(*S)SiF₂ + *OH", "notation": "A star marks an atom that is bound to the rest of the solid, a dot a dangling bond, and (g) one molecule or atom in the gas.", "surface": "α-cristobalite SiO₂(101) with 4.9 single silanols per nm². S took the place of one of the O atoms that bind the reacting atom to the solid. On the reacting Si atom, F took the place of OH.", "molecules": ["HF, hydrogen fluoride"], "series": [{"series": "A molecule breaks one of a surface atom's bonds (the proton's relay: none; the surface: α-cristobalite SiO₂(101) with 4.9 single silanols per nm²; the site: 1; the bond: to *O (a back bond); the atom's end groups: F; the atom's bonds to the solid: 3; the atom's replaced neighbours: 1 S)", "what_changes": "the etchant", "here": "HF"}, {"series": "A molecule breaks one of a surface atom's bonds (the etchant: HF; the surface: α-cristobalite SiO₂(101) with 4.9 single silanols per nm²; the site: 1; the bond: to *O (a back bond); the atom's end groups: F; the atom's bonds to the solid: 3; the atom's replaced neighbours: 1 S)", "what_changes": "the proton's relay", "here": "none"}, {"series": "A molecule breaks one of a surface atom's bonds (the etchant: HF; the proton's relay: none; the surface: α-cristobalite SiO₂(101) with 4.9 single silanols per nm²; the site: 1; the atom's end groups: F; the atom's bonds to the solid: 3; the atom's replaced neighbours: 1 S; the kind of bond: one to the solid)", "what_changes": "the bond", "here": "to *O (a back bond)"}, {"series": "A molecule breaks one of a surface atom's bonds (the etchant: HF; the proton's relay: none; the surface: α-cristobalite SiO₂(101) with 4.9 single silanols per nm²; the site: 1; the atom's end groups: F; the atom's bonds to the solid: 3; the kind of bond: one to the solid)", "what_changes": "the atom's replaced neighbours, and where an atom has unlike bonds the one that breaks", "here": "1 S, bond to *O (a back bond)"}], "method": {"slab": "The slab was cut from the bulk crystal, with two sheets of tetrahedra. Its lowest layers are held at the bulk's places, and their cut bonds are capped with H. Its top was annealed with the learned potential PET-MAD-S 1.6, and r²SCAN+rVV10 then chose among several forms. For this record DFT relaxed all but the 40 held atoms of the slab's 111 (Si₃₂H₁₅SO₆₂F), in a periodic cell of 12.86 by 12.86 Å at 99° (1.63 nm²) that is 22.5 Å high.", "dft": "Plane-wave PAW DFT, with a cutoff of 570 eV (around which the plane waves fade out), the Γ point alone, Gaussian smearing of 0.01 eV and a dipole correction. Each gas is one molecule in a box, at the same cutoff. Structures were converged on r²SCAN+rVV10's own forces, to 0.03 eV/Å unless a doubt says otherwise, by our optimiser, in which a learned potential only chooses the next point. Each energy is then a single point with a search for lower electronic states, magnetic ones included. The values in HSE06-D3(BJ), rev-vdW-DF2, RPBE and ωB97M-V are such single points on r²SCAN+rVV10's structures, and not those methods' own minima or saddles. RPBE has no dispersion term, so can put a state that dispersion binds, as it does a large adsorbed molecule, far too high.", "search": "Paths were searched with the potential PET-MAD (PET-MAD-S 1.6, learned from r²SCAN without spin), with D3(BJ) added. From 2 choices of reacting atoms it relaxed 155 poses with the bonds half made, tried to climb from 5 of them to saddles, and drove the bonds from 16 other starts, and found 17 paths, repeats included. 3 of the lowest paths were then tried in DFT. The record gives one that runs downhill from the gas if there is one, and otherwise the lowest, preferring those without side reactions. Each saddle has a negative curvature in DFT, and was followed down on both sides. A lower path, or another reaction altogether, may exist. Any barrier between the gas and the path's start wasn't searched for in DFT. Beside those counts, a second search from 23 new starts, with another learned potential, offered DFT one further path. The lowest product was also sought by a second search, from new starts.", "clusters": "A value “on a cluster” is the slab's in ωB97M-V, plus the named method's less ωB97M-V's on H6F2O2SSi2, which is cut from each structure around the reacting atoms, with H on its 5 cut bonds. A gas is its own cluster. Those runs are the DFT code's, all-electron and scalar-relativistic, with the functionals in x2c-TZVPPall with added diffuse functions, and with no counterpoise correction. CCSD(T) is on restricted Hartree–Fock orbitals, with a frozen core and frozen natural orbitals, in x2c-TZVPPall, and MP2 adds the step to x2c-QZVPPall with diffuse functions, without extrapolating. Whatever the cluster leaves out, such as most of a molecule's binding by dispersion, stays the hybrid's. As a test of the cut, the change from r²SCAN+rVV10 to ωB97M-V in the barrier differs by 0.07 eV between cluster and slab, or 4% of that value. The lowest product has a cluster of its own, around its reacting atoms and any other changed bonds, which is cut from the surface before the step too. No test of that cut is given.", "zero_point_terms": "They are harmonic, from the vibrations of 8 atoms at and around the reacting bonds, with all the others held.", "warnings": "The optimiser's points go through the program's interface for dynamics, which can warn of a trajectory's energy whenever the search jumps to an unrelated structure. A real change of electronic state at a given structure shows against its single point, and is then listed as a doubt."}, "known_errors": ["Where 17 saddles from the same search were set against experiments, mostly for small molecules on silicon and metals, r²SCAN+rVV10's energy from the gas was off by 0.38 eV on average (70% of their mean size), and too low in 16. Against seven measured activation energies of eliminations from silanes, halodisilanes and germanes in the gas, r²SCAN+rVV10 with zero-point terms was off by 0.18 eV on average (8%), and missed our mark on the changes between like reactions (0.28 eV off, or about 100% of their mean size). On those molecules ωB97M-V (7%) and CCSD(T) (5%) met our marks. The highest step of one atom's removal didn't predict the measured activation energies of eight whole etches of Si and SiO₂, and missed our mark. Three of those, all by halogens or their atoms, had a stage for which no path to a stable product was found, and the other five were off by 0.8 eV on average (about 80%).", "In a random 44 steps with a whole barrier, a harder search from another seed moved that by a mean 0.04 eV (3%), and lowered no highest saddle by over 0.05 eV, but in two it found only a barrier 0.3 or 0.5 eV (5 or 48%) higher. Of eight with a partial or stray path, it lowered one by 1.05 eV (75% of those barriers' mean). Of 11 with no barrier, it gave a saddle in one. ", "Energies are electronic ones, extrapolated to no smearing, with no zero-point, thermal or entropy terms and no spin–orbit coupling. They hold for this slab and coverage, and the slab's size wasn't varied for this case."], "reacting_bonds": {"mechanism_searched": "The reacting Si atom gains F, and the O atom from which it parts gains H.", "site_and_mechanism": "directly", "bonds_to_form": ["Si81–F112", "O78–H113"], "bonds_to_break": ["F112–H113", "Si81–O78"]}, "outcome": "One saddle was found on the path.", "values": [{"quantity": "barrier", "definition": "The energy of the saddle less that of the adsorbed complex. The path itself starts 0.18 eV above the latter, and no barrier between those two was calculated.", "eV": {"r²SCAN+rVV10": 1.62, "CCSD(T) on a cluster": 1.79, "HSE06-D3(BJ)": 1.73, "rev-vdW-DF2": 1.6, "RPBE": 1.71, "ωB97M-V": 1.68}, "agreement": "The slab's 4 methods with dispersion span 0.13 eV, or 8% of r²SCAN+rVV10's value.", "zero_point_term_to_add_eV": {"r²SCAN+rVV10": -0.08}}, {"quantity": "saddle's energy from the gas", "definition": "The energy of the saddle less that of the reactants apart. It's negative where the saddle lies below the gas's level.", "eV": {"r²SCAN+rVV10": 0.89, "CCSD(T) on a cluster": 1.16, "HSE06-D3(BJ)": 1.04, "rev-vdW-DF2": 0.93, "RPBE": 1.29, "ωB97M-V": 1.04}, "agreement": "The slab's 4 methods with dispersion agree on the sign, and span 0.15 eV, or 17% of r²SCAN+rVV10's value. RPBE, without dispersion, has the same sign as r²SCAN+rVV10.", "zero_point_term_to_add_eV": {"r²SCAN+rVV10": 0.0}}, {"quantity": "reverse barrier", "definition": "The energy of the saddle less that of the path's end.", "eV": {"r²SCAN+rVV10": 0.86, "CCSD(T) on a cluster": 0.99, "HSE06-D3(BJ)": 0.86, "rev-vdW-DF2": 0.79, "RPBE": 0.89, "ωB97M-V": 0.94}, "agreement": "The slab's 4 methods with dispersion span 0.15 eV, or 17% of r²SCAN+rVV10's value.", "zero_point_term_to_add_eV": {"r²SCAN+rVV10": -0.09}}, {"quantity": "adsorption energy", "definition": "The energy of the adsorbed complex less that of the reactants apart. It's negative where the gas binds, before it reacts. Only places near the reacting sites were searched.", "eV": {"r²SCAN+rVV10": -0.73, "CCSD(T) on a cluster": -0.63, "HSE06-D3(BJ)": -0.69, "rev-vdW-DF2": -0.66, "RPBE": -0.41, "ωB97M-V": -0.64}, "agreement": "The slab's 4 methods with dispersion agree on the sign, and span 0.09 eV, or 12% of r²SCAN+rVV10's value. RPBE, without dispersion, has the same sign as r²SCAN+rVV10.", "zero_point_term_to_add_eV": {"r²SCAN+rVV10": 0.08}}, {"quantity": "reaction energy", "definition": "The energy of the path's end less that of the reactants apart. It's negative where the step releases energy. The product is the minimum in which this path ends, and may not be the lowest.", "eV": {"r²SCAN+rVV10": 0.03, "CCSD(T) on a cluster": 0.17, "HSE06-D3(BJ)": 0.18, "rev-vdW-DF2": 0.14, "RPBE": 0.4, "ωB97M-V": 0.1}, "agreement": "The slab's 4 methods with dispersion agree on the sign, and span 0.15 eV.", "zero_point_term_to_add_eV": {"r²SCAN+rVV10": 0.09}}, {"quantity": "reaction energy to the lowest product found", "definition": "The same equation's energy, to the lowest product of a separate search over sites and conformers, which a learned potential proposed and DFT relaxed. No path to that product was calculated. This case's series take this value. Its route or site: directly. In it O57 is bonded to H113 and Si53; Si81 is bonded to F112, O78, F111 and S85; F112 is bonded to Si81; H113 is bonded to O57.", "eV": {"r²SCAN+rVV10": -0.34, "CCSD(T) on a cluster": -0.23, "HSE06-D3(BJ)": -0.21, "rev-vdW-DF2": -0.26, "RPBE": -0.03, "ωB97M-V": -0.28}, "agreement": "The slab's 4 methods with dispersion agree on the sign, and span 0.13 eV, or 38% of r²SCAN+rVV10's value."}], "rate_constants": {"about": "log₁₀ of rates in s⁻¹ over one saddle at one site, by harmonic transition-state theory. Each takes its method's energies, and r²SCAN+rVV10's quantum vibrations of the atoms that the zero-point terms cover, with those under 50 cm⁻¹ raised to that. The spread is that of the methods with dispersion. It isn't the whole error, since tunnelling, other paths, anharmonic motion and the other atoms' entropy are left out. None is given where a barrier is too low for the theory, or from a molecule that the method binds by under 3kT. They haven't been checked against measurements, and aren't rates of growth or etching.", "tables": [{"of": "From the gas over the saddle. It's for a free site and an ideal gas at 1 Torr, and holds while adsorbed molecules mostly desorb again. None is given where they would mostly fill the site.", "rates": [{"celsius": 25, "log10_per_second": {"r²SCAN+rVV10": null, "CCSD(T) on a cluster": -16.7, "HSE06-D3(BJ)": null, "rev-vdW-DF2": null, "RPBE": -19.0, "ωB97M-V": -14.7}}, {"celsius": 250, "log10_per_second": {"r²SCAN+rVV10": -6.0, "CCSD(T) on a cluster": -8.5, "HSE06-D3(BJ)": -7.4, "rev-vdW-DF2": -6.4, "RPBE": -9.9, "ωB97M-V": -7.4}, "spread_in_decades": 2.5}, {"celsius": 600, "log10_per_second": {"r²SCAN+rVV10": -2.6, "CCSD(T) on a cluster": -4.1, "HSE06-D3(BJ)": -3.4, "rev-vdW-DF2": -2.8, "RPBE": -4.9, "ωB97M-V": -3.4}, "spread_in_decades": 1.5}]}, {"of": "From the adsorbed complex over the saddle. The molecule can desorb instead, so this doesn't rank gases by how readily they react.", "rates": [{"celsius": 25, "log10_per_second": {"r²SCAN+rVV10": -13.6, "CCSD(T) on a cluster": -16.4, "HSE06-D3(BJ)": -15.4, "rev-vdW-DF2": -13.1, "RPBE": -15.0, "ωB97M-V": -14.5}, "spread_in_decades": 3.3}, {"celsius": 250, "log10_per_second": {"r²SCAN+rVV10": -2.4, "CCSD(T) on a cluster": -3.9, "HSE06-D3(BJ)": -3.4, "rev-vdW-DF2": -2.1, "RPBE": -3.2, "ωB97M-V": -2.9}, "spread_in_decades": 1.8}, {"celsius": 600, "log10_per_second": {"r²SCAN+rVV10": 3.6, "CCSD(T) on a cluster": 2.7, "HSE06-D3(BJ)": 3.0, "rev-vdW-DF2": 3.8, "RPBE": 3.1, "ωB97M-V": 3.3}, "spread_in_decades": 1.1}]}, {"of": "Backwards from the path's end over the saddle.", "rates": [{"celsius": 25, "log10_per_second": {"r²SCAN+rVV10": -0.6, "CCSD(T) on a cluster": -2.8, "HSE06-D3(BJ)": -0.7, "rev-vdW-DF2": 0.6, "RPBE": -1.1, "ωB97M-V": -2.0}, "spread_in_decades": 3.4}, {"celsius": 250, "log10_per_second": {"r²SCAN+rVV10": 4.9, "CCSD(T) on a cluster": 3.7, "HSE06-D3(BJ)": 4.9, "rev-vdW-DF2": 5.7, "RPBE": 4.7, "ωB97M-V": 4.2}, "spread_in_decades": 2.0}, {"celsius": 600, "log10_per_second": {"r²SCAN+rVV10": 7.9, "CCSD(T) on a cluster": 7.2, "HSE06-D3(BJ)": 7.9, "rev-vdW-DF2": 8.3, "RPBE": 7.7, "ωB97M-V": 7.5}, "spread_in_decades": 1.1}]}]}, "states": {"about": "All of these are r²SCAN+rVV10's, unless a key names another method. An atom's number is its place in the cell, and a bonded neighbour is any atom within about 1.3 times the sum of the covalent radii, which at a saddle can be a mere contact. Energies count from the surface before the step, with any arriving gas far away. An imaginary wavenumber is from DFT's curvature along a direction that the optimiser's model gave, so its size is a lower limit. Stiff vibrations are the harmonic ones above 1300 cm⁻¹, of the atoms around the reacting bonds alone. A slab's gap and edges are those of the whole thin slab at its k-points, surface states and underside included, so they aren't the material's own. Where a molecule has no bound empty level, its LUMO is a state of its box. The dipole is the whole cell's, and is positive where its positive end is on top.", "in_order": [{"state": "the surface before the step", "is": "a minimum", "lengths_Å": {"Si81–O78": 1.61}, "bonded_neighbours_Å": {"O78": "Si81 1.61, Si54 1.62", "Si81": "F111 1.59, O78 1.61, O57 1.61, S85 2.09"}, "bader_charges_e": {"O78": -1.69, "Si81": 3.25}, "gap_eV": {"r²SCAN+rVV10": 5.66, "HSE06-D3(BJ)": 6.43}, "band_edges_from_the_vacuum_eV": {"r²SCAN+rVV10": {"highest_filled": -7.24, "lowest_empty": -1.57}, "HSE06-D3(BJ)": {"highest_filled": -7.82, "lowest_empty": -1.4}}, "dipole_e_Å": -0.12, "angles_deg": {"Si81–O78–Si54": 138}}, {"state": "the arriving gas", "is": "a molecule of HF", "lengths_Å": {"F112–H113": 0.92}, "stiff_vibrations_per_cm": [4095], "bonded_neighbours_Å": {"F112": "H113 0.92", "H113": "F112 0.92"}, "bader_charges_e": {"F112": -0.72, "H113": 0.72}, "homo_lumo_gap_eV": {"r²SCAN+rVV10": 9.73, "HSE06-D3(BJ)": 10.74}}, {"state": "the adsorbed complex", "is": "a minimum off the path, the lowest that was found with the gas whole, which may lie at another site", "energy_eV": -0.73, "lengths_Å": {"F112–H113": 0.97, "H113–O98": 1.54, "F112–H108": 1.79}, "stiff_vibrations_per_cm": [3066], "bonded_neighbours_Å": {"O98": "H102 0.97, Si74 1.65", "H108": "O105 0.97", "F112": "H113 0.97", "H113": "F112 0.97"}, "bader_charges_e": {"O98": -1.44, "H108": 0.65, "F112": -0.78, "H113": 0.74, "sum over the atoms from the gas": -0.04}, "gap_eV": {"r²SCAN+rVV10": 5.69, "HSE06-D3(BJ)": 6.47}, "dipole_e_Å": -0.22}, {"state": "the path's start", "is": "a minimum", "energy_eV": -0.55, "lengths_Å": {"Si81–F112": 3.47, "O78–H113": 3.03, "F112–H113": 0.96, "Si81–O78": 1.61}}, {"state": "the saddle", "is": "a saddle", "energy_eV": 0.89, "lengths_Å": {"Si81–F112": 1.89, "O78–H113": 1.14, "F112–H113": 1.24, "Si81–O78": 1.75}, "angles_deg": {"H113–F112–Si81": 75, "O78–Si81–F112": 72, "F112–H113–O78": 129, "Si81–O78–H113": 84}, "imaginary_wavenumber_per_cm": 691, "stiff_vibrations_per_cm": [1987], "bonded_neighbours_Å": {"O78": "H113 1.14, Si54 1.67, Si81 1.75", "Si81": "F111 1.62, F112 1.89, O57 1.65, O78 1.75, S85 2.11", "F112": "H113 1.24, Si81 1.89", "H113": "O78 1.14, F112 1.24"}, "bader_charges_e": {"O78": -1.59, "Si81": 3.25, "F112": -0.8, "H113": 0.68, "sum over the atoms from the gas": -0.11}, "gap_eV": {"r²SCAN+rVV10": 5.45, "HSE06-D3(BJ)": 6.17}, "dipole_e_Å": -0.12}, {"state": "the path's end", "is": "a minimum", "energy_eV": 0.03, "lengths_Å": {"Si81–F112": 1.59, "O78–H113": 0.96, "F112–H113": 3.17, "Si81–O78": 2.52}, "stiff_vibrations_per_cm": [3762], "bonded_neighbours_Å": {"O78": "H113 0.96, Si54 1.63", "Si81": "F112 1.59, F111 1.61, O57 1.61, S85 2.11", "F112": "Si81 1.59", "H113": "O78 0.96"}, "bader_charges_e": {"O78": -1.46, "Si81": 3.25, "F112": -0.87, "H113": 0.63, "sum over the atoms from the gas": -0.24}, "gap_eV": {"r²SCAN+rVV10": 5.79, "HSE06-D3(BJ)": 6.54}, "dipole_e_Å": -0.14}]}, "structures": {"about": "Positions in Å of the reacting groups and the atoms that hold them, with the vacuum along +z. The minima and saddles are r²SCAN+rVV10's. The slab is periodic in its plane, so two bonded atoms may be printed a cell apart.", "the path's start": "Si54 4.57 0.38 11.29; O57 7.36 -1.53 11.58; O78 5.73 0.34 12.41; Si81 7.00 -0.56 12.81; S85 8.55 0.65 13.53; F111 6.59 -1.50 14.02; F112 4.66 0.31 15.22; H113 4.17 1.06 14.90", "the saddle": "Si54 4.53 0.36 11.25; O57 7.40 -1.39 11.63; O78 5.66 0.24 12.46; Si81 7.04 -0.65 13.07; S85 8.63 0.66 13.54; F111 6.90 -2.01 13.93; F112 6.13 0.10 14.55; H113 5.49 0.47 13.56", "the path's end": "Si54 4.72 0.50 11.31; O57 7.47 -1.65 11.91; O78 6.00 0.75 12.28; Si81 7.47 -0.99 13.38; S85 8.63 0.75 13.63; F111 8.13 -2.07 14.36; F112 6.04 -0.99 14.06; H113 6.43 1.61 12.30"}, "run_times": ["relaxations with the learned potential PET-MAD and D3(BJ) (111 atoms): 95 s on 8 vCPUs (AMD EPYC).", "r²SCAN+rVV10 relaxation, with the learned potential PET-MAD choosing the steps, 10 runs (111 to 113 atoms): 31 to 221 s each on 16 vCPUs (AMD EPYC, Intel Xeon).", "r²SCAN+rVV10 single point, with a search for lower electronic states, 13 runs (111 to 113 atoms): 42 to 57 s each on 16 vCPUs (AMD EPYC).", "search for the lowest product with the learned potential PET-MAD and D3(BJ) (113 atoms): 416 s on 16 vCPUs (AMD EPYC).", "search for the step's paths with the learned potential PET-MAD and D3(BJ) (113 atoms): 1,393 s on 16 vCPUs (AMD EPYC).", "starts for a second search with the learned potential PET-MAD and D3(BJ) (113 atoms): 361 s on 8 vCPUs (AMD EPYC).", "searches for saddles and their ends with a learned potential, and not DFT (113 atoms): 58 s on one shared H100.", "single points on a second search's paths with the learned potential PET-MAD and D3(BJ) (113 atoms): 108 s on 4 vCPUs (AMD EPYC).", "r²SCAN+rVV10 relaxation of a molecule in the DFT code, with the learned potential PET-MAD choosing the steps (2 atoms): 11 s on 8 vCPUs (AMD EPYC).", "r²SCAN+rVV10 single point of a molecule in the DFT code, with a search for lower electronic states (2 atoms): 17 s on 8 vCPUs (AMD EPYC).", "r²SCAN+rVV10 search for saddles and their ends in the DFT code, with the learned potential PET-MAD choosing the steps (113 atoms): 557 s on 16 vCPUs (AMD EPYC).", "first guesses at the step's saddles with the learned potential PET-MAD and D3(BJ) (113 atoms): 261 s on 16 vCPUs (Intel Xeon).", "relaxations with a learned potential, and not DFT (113 atoms): 95 s on one shared H100.", "checks of the proposed structures with the learned potential PET-MAD and D3(BJ) (113 atoms): 23 s on 8 vCPUs (AMD EPYC).", "rev-vdW-DF2 single point, with a search for lower electronic states, 2 runs (111 to 113 atoms): 29 to 37 s each on 16 vCPUs (AMD EPYC).", "RPBE single point, with a search for lower electronic states, 2 runs (111 to 113 atoms): 21 to 26 s each on 16 vCPUs (AMD EPYC).", "HSE06-D3(BJ) single point, with a search for lower electronic states (113 atoms): 16 s on one H100.", "ωB97M-V single point, with a search for lower electronic states (113 atoms): 23 s on one H200.", "rev-vdW-DF2 single point of a molecule in the DFT code, with a search for lower electronic states (2 atoms): 9 s on 8 vCPUs (AMD EPYC).", "RPBE single point of a molecule in the DFT code, with a search for lower electronic states (2 atoms): 6 s on 8 vCPUs (AMD EPYC).", "HSE06-D3(BJ) single point of a molecule in the DFT code, with a search for lower electronic states (2 atoms): 12 s on 8 vCPUs (AMD EPYC).", "ωB97M-V single point of a molecule in the DFT code, with a search for lower electronic states (2 atoms): 30 s on 8 vCPUs (AMD EPYC).", "HSE06-D3(BJ) single point, with a search for lower electronic states (111 atoms): 14 s on one H200.", "ωB97M-V single point, with a search for lower electronic states (111 atoms): 31 s on one H100.", "rev-vdW-DF2 single points on 3 structures in the DFT code, with a search for lower electronic states (113 atoms): 88 s on 16 vCPUs (AMD EPYC).", "RPBE single points on 3 structures in the DFT code, with a search for lower electronic states (113 atoms): 71 s on 16 vCPUs (AMD EPYC).", "HSE06-D3(BJ) single points on 3 structures in the DFT code, with a search for lower electronic states (113 atoms): 37 s on one H200.", "ωB97M-V single points on 3 structures in the DFT code, with a search for lower electronic states (113 atoms): 85 s on one H200.", "r²SCAN+rVV10 force constants by finite differences in the DFT code, 4 runs (111 to 113 atoms): 230 to 354 s each on 16 vCPUs (AMD EPYC).", "r²SCAN+rVV10 force constants by finite differences in the DFT code (2 atoms): 25 s on 8 vCPUs (AMD EPYC).", "single points of a molecule or a capped cluster in HSE06-D3(BJ), ωB97M-V, r²SCAN+rVV10, in a triple-zeta basis, in the DFT code, 7 runs (2 to 13 atoms): 3 to 17 s each on 8 vCPUs (AMD EPYC, AMD EPYC 9755, Intel Xeon).", "CCSD(T) of a molecule or a capped cluster in a triple-zeta basis, with MP2 in a quadruple-zeta one, in the DFT code, 6 runs (11 to 13 atoms): 24 to 33 s each on 16 vCPUs (AMD EPYC, AMD EPYC 9755).", "CCSD(T) of a molecule or a capped cluster in a triple-zeta basis, with MP2 in a quadruple-zeta one, in the DFT code (2 atoms): 4 s on 8 vCPUs (AMD EPYC)."]}